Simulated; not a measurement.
{"formula": "Nb3Mn8Zn", "space_group": "Cm", "property": "electric field gradients and quadrupole couplings", "method": {"name": "r²SCAN", "program": "dft", "known_error": "In our tests on 74 crystals, none a known magnet or with a U, 83 quadrupole couplings lay typically 10% from the measured ones, but small ones can be far off, and in four salts with nearly degenerate d orbitals Fe's Mössbauer splittings were mostly 1.6 to 3 times too large."}, "notes": ["The gradients are for atoms at rest. Vzz is the tensor's principal value of largest size. A coupling is the size of eQVzz/h, for the isotope's tabulated quadrupole moment Q (Stone, IAEA, INDC(NDS)-0833, 2021). A site's number counts its element's sites in the structure's order.", "The gradients are those of the magnetic state, whose order, uneven filling of the orbitals or slight distortion can give a site a gradient or an asymmetry that the structure's symmetry forbids. Where it makes a site's atoms differ, the largest is given. An NQR line leaves out the hyperfine field of that order, which would split it.", "The remaining notes are on the crystal's structure and ground state.", "r²SCAN can give a metal moments that are too large, or that the real one lacks, and can choose the wrong order.", "r²SCAN's large moments on Mn made several metals' volumes over 5% too large in our tests."], "caution": "Some of these results are doubtful; see the notes after them.", "values": {"sites": {"Nb1": {"Vzz_1e21_V_per_m2": 3.93, "asymmetry": 0.39, "Vzz_axis": "along b", "isotope": "93Nb", "quadrupole_coupling_size_MHz": 30.4, "highest_NQR_line_MHz": 5.01}, "Nb2": {"Vzz_1e21_V_per_m2": -1.0, "asymmetry": 0.82, "Vzz_axis": "at 27° to its shortest bond (to Mn)", "isotope": "93Nb", "quadrupole_coupling_size_MHz": 7.73, "highest_NQR_line_MHz": 1.22}, "Nb3": {"Vzz_1e21_V_per_m2": -6.83, "asymmetry": 0.77, "Vzz_axis": "along a", "isotope": "93Nb", "quadrupole_coupling_size_MHz": 52.9, "highest_NQR_line_MHz": 8.37}, "Mn1": {"Vzz_1e21_V_per_m2": 3.11, "asymmetry": 0.27, "isotope": "55Mn", "quadrupole_coupling_size_MHz": 24.8, "highest_NQR_line_MHz": 7.34}, "Mn2": {"Vzz_1e21_V_per_m2": -3.4, "asymmetry": 0.55, "isotope": "55Mn", "quadrupole_coupling_size_MHz": 27.1, "highest_NQR_line_MHz": 7.73}, "Mn3": {"Vzz_1e21_V_per_m2": -2.04, "asymmetry": 0.86, "isotope": "55Mn", "quadrupole_coupling_size_MHz": 16.3, "highest_NQR_line_MHz": 4.41}, "Mn4": {"Vzz_1e21_V_per_m2": -0.96, "asymmetry": 0.52, "isotope": "55Mn", "quadrupole_coupling_size_MHz": 7.66, "highest_NQR_line_MHz": 2.19}, "Mn5": {"Vzz_1e21_V_per_m2": 3.16, "asymmetry": 0.81, "isotope": "55Mn", "quadrupole_coupling_size_MHz": 25.2, "highest_NQR_line_MHz": 6.89}, "Mn6": {"Vzz_1e21_V_per_m2": 2.1, "asymmetry": 0.82, "isotope": "55Mn", "quadrupole_coupling_size_MHz": 16.7, "highest_NQR_line_MHz": 4.56}, "Zn": {"Vzz_1e21_V_per_m2": -1.22, "asymmetry": 0.42, "isotope": "67Zn", "quadrupole_coupling_size_MHz": 3.61, "highest_NQR_line_MHz": 1.05}}}, "structure": {"cell": {"a": 8.385, "b": 5.074, "c": 8.566, "beta": 108.18}, "sites": [["Nb", "2a", 0, 0, 0], ["Nb", "2a", 0.1225, 0, 0.3756], ["Nb", "2a", 0.4931, 0, 0.5043], ["Mn", "2a", 0.0402, 0, 0.681], ["Mn", "2a", 0.3085, 0, 0.9332], ["Mn", "2a", 0.5429, 0, 0.1838], ["Mn", "2a", 0.7994, 0, 0.4354], ["Mn", "4b", 0.2944, 0.2493, 0.6924], ["Mn", "4b", 0.2963, 0.2511, 0.1895], ["Zn", "2a", 0.6207, 0, 0.8794]], "relaxed_in": "r²SCAN", "starting_structure": "a calculated one from the Alexandria database"}, "ground_state": {"method": "r²SCAN", "program": "dft", "energy_above_hull_meV_per_atom": 104, "magnetic_order": "ferrimagnetic", "kind_of_order_is_decided_in_this_method": false}, "notes_on_the_results": {"notes": ["By Löwdin's projections, Nb1's d orbitals hold 4.62 electrons, and dxy + dx²−y² − (dxz + dyz)/2 − dz² is +0.08, with z along the axis of Vzz; Nb2's d orbitals hold 4.49 electrons, and dxy + dx²−y² − (dxz + dyz)/2 − dz² is −0.01, with z along the axis of Vzz; Nb3's d orbitals hold 4.53 electrons, and dxy + dx²−y² − (dxz + dyz)/2 − dz² is −0.13, with z along the axis of Vzz. These counts move charge from anions to cations, so they compare only between sites with like neighbours, and to about 0.03 electron. A positive imbalance makes Vzz more positive, but uneven p orbitals, which aren't counted, often outweigh it.", "At Mn1, Mn2, Mn3, Mn4, Mn5, Mn6 and Zn, a coarser mesh of k-points may change the gradient by up to a quarter, or by 0.04 × 10²¹ V/m² where it is small.", "Where the asymmetry is near 1, Vzz's sign and axis say little.", "The remaining notes are on the crystal's structure and ground state.", "The crystal's relaxation began in space group R3m with 12 atoms in the primitive cell, and didn't keep that symmetry.", "The magnetic order is undecided, since the lowest states are too close to rank with confidence."]}, "run_times": {"this_property": ["r²SCAN single point with electric field gradients, 2 runs (12 atoms, spin-polarised): 2.0 min (500 k-points) and 5.4 min (1,183 k-points) on 16 vCPUs (Intel Xeon).", "r²SCAN single point (12 atoms, 500 k-points, spin-polarised): 3.6 min on 16 vCPUs (Intel Xeon).", "Together these used 3.0 vCPU-hours."]}}